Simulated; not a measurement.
{"formula": "Mg3Sn2O7", "space_group": "Cmc2_1", "property": "electronic permittivity and Born charges", "method": {"name": "HSE06 perturbation theory, with the ions held, on the structure from r²SCAN", "program": "dft", "known_error": "In our tests of HSE06 on 19 crystals without moments, the electronic permittivity was typically 2% from the measured one, and at worst 35% too low."}, "notes": ["Those differ slightly, which adds to the error of any difference between the runs, and can by itself fail a check.", "The indices and the reflectance, at normal incidence, hold well below the gap and above the vibrations, and the polarisability is by Clausius and Mossotti's relation. A single permittivity is a mean over directions, and the single index and the reflectance follow from the mean electronic permittivity. The principal indices are listed lowest first, and the birefringence is their spread.", "Tensors have x along a and y in the plane of a and b, and a Born tensor is that of the atom at its site's listed position, with a row for each direction of the field. An element's sites are numbered in the structure's order.", "The values leave out spin–orbit coupling.", "The remaining notes are on the crystal's structure and ground state.", "The gap in r²SCAN is typically 20 to 30% too narrow, by our tests."], "caution": "Some of these results are doubtful; see the notes after them.", "structure": {"cell": {"a": 18.393, "b": 5.312, "c": 5.421}, "sites": [["Mg", "4a", 0, 0.2394, 0], ["Mg", "8b", 0.2002, 0.2651, 0.0958], ["Sn", "8b", 0.1054, 0.2523, 0.5374], ["O", "4a", 0, 0.1225, 0.625], ["O", "8b", 0.077, 0.411, 0.2026], ["O", "8b", 0.1371, 0.0691, 0.8491], ["O", "8b", 0.2075, 0.3806, 0.4626]], "relaxed_in": "r²SCAN", "starting_structure": "a calculated one from the Alexandria database"}, "values": {"electronic_permittivity": 3.49, "refractive_index": 1.87, "principal_refractive_indices": [1.858, 1.872, 1.875], "birefringence": 0.017, "reflectance_below_the_gap": 0.092, "electronic_polarisability_Å3_per_formula_unit": 14.3, "electronic_permittivity_tensor": [[3.45, 0, 0], [0, 3.52, 0], [0, 0, 3.5]], "born_charges_e": [{"site": "Mg1", "mean": 2.12, "tensor": [[2.06, 0, 0], [0, 2.13, 0.06], [0, 0.2, 2.16]]}, {"site": "Mg2", "mean": 2.13, "tensor": [[2.29, -0.12, -0.11], [0.02, 2.05, -0.02], [0.01, 0.1, 2.06]]}, {"site": "Sn", "mean": 4.06, "tensor": [[3.75, 0.25, -0.17], [-0.32, 4.25, -0.29], [0.03, 0.36, 4.2]]}, {"site": "O1", "mean": -2.09, "tensor": [[-2.67, 0, 0], [0, -1.85, 0.04], [0, -0.1, -1.74]]}, {"site": "O2", "mean": -2.09, "tensor": [[-1.69, -0.07, -0.08], [-0.05, -2.26, 0.44], [-0.09, 0.46, -2.32]]}, {"site": "O3", "mean": -2.14, "tensor": [[-1.72, -0.04, -0.06], [-0.06, -2.34, 0.44], [-0.12, 0.47, -2.37]]}, {"site": "O4", "mean": -1.98, "tensor": [[-2.33, -0.09, 0.03], [-0.12, -1.83, 0], [0.02, -0.09, -1.78]]}]}, "ground_state": {"method": "r²SCAN", "program": "dft", "energy_above_hull_meV_per_atom": 70, "magnetic_order": "none"}, "notes_on_the_results": {"notes": ["The field's k-mesh was a little too coarse. So HSE06's response is corrected by two thirds of the change that r²SCAN shows from that mesh to a converged one, since HSE06's electronic permittivity changed by about that share in our tests. Uncorrected, the mean electronic permittivity is 3.48.", "The structure's stability wasn't tested in HSE06. In r²SCAN a vibration at Γ is imaginary, at 88i cm⁻¹."]}, "run_times": {"this_property": ["HSE06 single point (24 atoms, 15 k-points): 18 s on 16 vCPUs (AMD EPYC).", "HSE06 DFPT permittivity and Born charges with their ground state (24 atoms, 15 k-points): 12 min on 16 vCPUs (AMD EPYC).", "r²SCAN DFPT permittivity and Born charges with their ground state (24 atoms, 15 k-points): 61 s on 16 vCPUs (AMD EPYC).", "r²SCAN DFPT permittivity and Born charges with their ground state (24 atoms, 36 k-points, further k-points of its own for the field's response): 26 s on 16 vCPUs (AMD EPYC).", "Together these used 3.7 vCPU-hours."]}}